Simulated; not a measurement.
{"subject": "Segregation of Si in place of Al to the Σ5 (310)[001] symmetric tilt boundary of NiAl (CsCl type)", "series": ["Guests in place of Al at the Σ5 (310)[001] symmetric tilt boundary of NiAl (CsCl type), in which the guest changes", "Si in place of Al at the grain boundaries of NiAl (CsCl type), in which the boundary changes"], "method": "Plane-wave PAW r²SCAN, at a cutoff of 480 eV, with no spin–orbit coupling, zero-point energy or entropy. The periodic cell has 168 sites and one guest for every 0.78 nm² of the boundary, 8.6 Å from its images. Its size is fixed, and its second boundary, whose atoms are held, is 13.1 Å away. The learned potential PET-MAD proposed forms at the boundary from 34 starts. r²SCAN relaxed 4 of those forms, mostly the likeliest to be lowest. The perfect crystal, in a cell of 128 sites, was searched likewise. Throughout, the perfect crystal included, the guest replaces one Al atom. It may prefer another sort of site, which isn't compared here. A guest beside a vacancy wasn't tried, and a large one may lie lower there. Relaxations ran to 0.015 eV/Å, looser than the program's default, on 5 k-points with a Gaussian smearing of 0.25 eV. Each energy is a single point on 28 k-points, at a smearing of 0.15 eV, with a search for lower electronic states, extrapolated to no smearing. In those the program solves a few k-points and interpolates to the rest, which isn't its default, and the search's trials take a coarser mesh. The other cells' meshes are about as dense. The other methods are such single points on r²SCAN's lowest structures, scaled to their own volume of NiAl: PBEsol (360 eV, lengths × 0.9993) and RPBE (360 eV, lengths × 1.0186). Neighbours are an element's atoms up to 1.25 times as far as its nearest. A Bader charge is left out where the program warned that the basins are ill-defined. A segregation energy is a form's energy less that of the guest's lowest form in the perfect crystal, so a negative one means that the boundary binds it. Whether the guest would dissolve or precipitate isn't tested.", "known_errors": "In our tests on 6 cases in conducting compounds, twice the area moved the lowest segregation energy by 0.03 eV on average (3% of the mean size, and at most 0.05 eV), and the change in the work of separation by 0.02 eV on average (2% of the mean size, and at most 0.03 eV). Harder searches on other potentials found a form over 0.05 eV lower, in the bulk or at the boundary, in 1 of 20 random cases, and on the faces in 1 of 20. The wider cells were of NiAl, RuAl and TiN, the searches were in those, ZrN and TaN, and neither had a silicide or an antisite.", "lab_check": "Too few measurements could be compared to pass or fail our segregation energies in conducting compounds. Against the only one, a loosely measured free energy in NiAl, r²SCAN bound the guest too strongly, by 438% of the measured size.", "clean_boundary": {"method": "r²SCAN", "crystal": "CsCl type", "sigma": 5, "disorientation_deg": 36.87, "energy_J_m2": 1.22, "excess_volume_A": 0.39, "work_of_separation_J_m2": 3.52, "roomiest_hole_radius_A": 2.18, "roomiest_hole_radius_in_the_bulk_A": 1.6, "repeat_in_coincidence_cells": 1, "found_by": "A search of 664 trials on interatomic potentials, ranked by the learned PET-MAD, varied the grains' slide, the boundary's number of atoms and its repeat, at the crystal's composition. r²SCAN relaxed the lowest candidates, and this is the lowest of those that ended soundly, or the simplest that ties with it."}, "in_the_perfect_crystal": [{"form": "in place of Al", "r²SCAN": {"site_without_the_guest": {"neighbours": "8 Ni at a mean 2.48 Å and 6 Al at a mean 2.86 Å", "Voronoi_volume_A3": 11.7}, "guest_to_neighbours_A": {"Ni": [2.4, 2.4, 2.4, 2.4, 2.4, 2.4, 2.4, 2.4], "Al": [2.89, 2.89, 2.89, 2.89, 2.89, 2.89]}, "guest_Voronoi_volume_A3": 11.0, "largest_move_of_the_host_A": 0.08, "guest_Bader_charge_e": 0.16}}], "at_the_boundary": [{"form": "in place of Al, 1.3 Å from the plane", "such_places_per_nm2": 7.71, "r²SCAN": {"site_without_the_guest": {"neighbours": "6 Ni at a mean 2.48 Å and 6 Al at a mean 2.79 Å", "Voronoi_volume_A3": 12.9}, "guest_to_neighbours_A": {"Ni": [2.31, 2.31, 2.39, 2.39, 2.48, 2.48], "Al": [2.5, 2.73, 2.77, 2.88, 2.88, 3.04]}, "guest_Voronoi_volume_A3": 12.1, "largest_move_of_the_host_A": 0.1, "segregation_energy_eV": -0.26}}, {"form": "in place of Al, 2.9 Å from the plane (the tightest site)", "such_places_per_nm2": 7.71, "r²SCAN": {"site_without_the_guest": {"neighbours": "8 Ni at a mean 2.45 Å and 6 Al at a mean 2.90 Å", "Voronoi_volume_A3": 11.5}, "guest_to_neighbours_A": {"Ni": [2.32, 2.33, 2.38, 2.38, 2.38, 2.38, 2.39, 2.39], "Al": [2.83, 2.88, 2.88, 2.9, 2.97, 3.13]}, "guest_Voronoi_volume_A3": 10.7, "largest_move_of_the_host_A": 0.11, "segregation_energy_eV": -0.22}}, {"form": "in place of Al, 1.9 Å from the plane", "such_places_per_nm2": 7.71, "r²SCAN": {"site_without_the_guest": {"neighbours": "8 Ni at a mean 2.51 Å and 5 Al at a mean 2.89 Å", "Voronoi_volume_A3": 12.5}, "guest_to_neighbours_A": {"Ni": [2.35, 2.35, 2.42, 2.42, 2.44, 2.44, 2.45, 2.45], "Al": [2.79, 2.89, 2.89, 2.93, 3.0]}, "guest_Voronoi_volume_A3": 11.3, "largest_move_of_the_host_A": 0.14, "segregation_energy_eV": -0.06}}, {"form": "in place of Al, on the plane (the roomiest site)", "such_places_per_nm2": 3.86, "r²SCAN": {"site_without_the_guest": {"neighbours": "8 Ni at a mean 2.59 Å and 6 Al at a mean 2.96 Å", "Voronoi_volume_A3": 13.8}, "guest_to_neighbours_A": {"Ni": [2.49, 2.49, 2.5, 2.5, 2.51, 2.51, 2.51, 2.51], "Al": [2.88, 2.88, 3.07, 3.07, 3.08, 3.08]}, "guest_Voronoi_volume_A3": 12.9, "largest_move_of_the_host_A": 0.12, "segregation_energy_eV": 0.25}}], "lowest_form": {"segregation_energy_eV": {"r²SCAN": -0.26, "PBEsol": -0.23, "RPBE": -0.25}, "agreement": "The methods agree on the sign. In r²SCAN, PBEsol and RPBE the boundary binds the guest. They span 0.03 eV, or 12% of the largest."}, "cohesion": {"method": "The cell is parted at the weakest cut that was found for the clean boundary (others may be as weak) by 13 Å of vacuum, with a dipole correction, and relaxed. The change in the work of separation is the guest's energy on the faces less that in its lowest form at the boundary (Rice and Wang's measure), so a positive one strengthens it and a negative one embrittles it. This is ideal brittle parting, with no plasticity, and it matters only as far as the guest gathers there. r²SCAN relaxed 4 of the potential's forms on the faces.", "lab_check": "Too few measurements could be compared to pass or fail our changes to cohesion in conducting compounds. r²SCAN had the right sign for 0 of 2 guests that mechanical tests find to strengthen NiAl's boundaries, or for 2 of 2 with the guest left where the cut finds it. No other compound was checked.", "doubts": ["Some of these results are doubtful; see the notes after them."], "with_the_guest_in_its_lowest_form_on_or_just_under_either_face": {"form": "in place of Al, 0.9 Å beneath the outermost plane of a face that ends in Ni, though open to the vacuum", "r²SCAN": {"site_without_the_guest": {"neighbours": "6 Ni at a mean 2.46 Å and 4 Al at a mean 2.87 Å"}, "guest_to_neighbours_A": {"Ni": [2.26, 2.26, 2.31, 2.31, 2.46, 2.46], "Al": [2.8, 2.88, 2.88, 2.89]}, "largest_move_of_the_host_A": 0.16, "guest_Bader_charge_e": 0.24, "change_in_work_function_eV": 0.05, "segregation_energy_eV": -0.54}, "change_in_work_of_separation_eV_per_guest": {"r²SCAN": -0.27, "PBEsol": -0.26, "RPBE": -0.27}, "at_this_coverage": {"r²SCAN": {"J_m2": -0.06, "percent_of_the_clean_work": -1.6}}, "agreement": "The methods agree on the sign. In r²SCAN, PBEsol and RPBE it lowers the work of separation of the boundary. They span 0.01 eV, or 4% of the largest."}, "with_the_guest_left_where_that_cut_finds_it": "the same form", "notes_on_the_results": {"doubts": ["In r²SCAN, on the faces, the cell without the guest is magnetic, which may be an artefact."]}}, "structure": {"about": "The lowest form at the boundary, relaxed in r²SCAN, in Å, from the guest outwards. The boundary is normal to z.", "cell": [[8.591, 0.0, 0.0], [0.0, 9.056, 0.0], [0.0, 0.0, 26.144]], "atoms": "Si 0.00 0.00 0.00; Ni -1.39 0.91 -1.61; Ni 1.39 0.91 -1.61; Ni 1.38 -1.83 -0.69; Ni -1.38 -1.83 -0.69; Ni 1.41 1.62 1.26; Ni -1.41 1.62 1.26; Al 0.00 -0.10 2.50; Al 0.00 -0.92 -2.57; Al 0.00 2.71 -0.55; Al 2.88 -0.03 0.03; Al -2.88 -0.03 0.03; Al 0.00 -2.74 1.31; Al -2.87 -0.07 2.57; Al 2.87 -0.07 2.57; Al 0.00 1.80 -3.43; Al 2.86 -0.92 -2.55; Al -2.86 -0.92 -2.55; Al 2.86 2.70 -0.54; Al -2.87 2.70 -0.54; Al 0.00 -3.64 -1.63; Ni -1.43 -1.93 3.30; Ni 1.43 -1.93 3.30; Al 0.00 2.63 3.13; Al -2.86 -2.72 1.29; Al 2.87 -2.72 1.29; Ni 1.42 0.86 4.23; Ni -1.41 0.86 4.23; Ni 1.43 3.58 -2.43; Ni -1.43 3.58 -2.43; Ni 1.43 -0.01 -4.38; Ni -1.43 -0.01 -4.38; Ni 1.43 -2.74 -3.44; Ni -1.43 -2.74 -3.44; Ni 4.29 0.92 -1.66; Ni 1.43 -4.48 0.10; Ni -1.43 -4.48 0.10; Ni 4.30 -1.88 -0.72; Ni 4.30 1.65 1.29; Al 2.85 1.79 -3.42; Al -2.85 1.79 -3.42; Al 2.85 -3.63 -1.62; Al -2.85 -3.63 -1.62; Al -2.86 2.63 3.14; Al 2.86 2.63 3.14; Al 0.00 -0.97 5.13; Ni 1.43 4.50 2.46; Ni -1.43 4.50 2.46; Al 0.00 -1.84 -5.25; Al 0.00 -3.70 4.20; Ni -4.30 -1.94 3.31; Al 2.86 -0.97 5.14; Al -2.87 -0.97 5.14; Ni 1.43 2.68 -5.23; Ni -1.44 2.68 -5.23; Ni 4.29 3.58 -2.44; Ni 4.30 0.88 4.25; Ni 4.29 0.00 -4.38; Ni 4.29 -2.75 -3.43; Al 0.00 4.48 -4.29; Ni 4.29 -4.48 0.10; Al 2.86 -1.84 -5.24; Al 0.00 0.89 -6.19; Al -2.87 -1.84 -5.24; Al 0.00 1.75 6.02; Al 2.86 -3.70 4.20; Al -2.86 -3.70 4.20; Ni 1.43 3.52 5.02; Ni -1.43 3.52 5.02; Ni -4.30 4.49 2.46; Ni 1.43 -2.79 6.01; Ni -1.43 -2.79 6.01; Al 2.86 4.48 -4.29; Al -2.86 4.48 -4.29; Al 2.86 0.89 -6.19; Al -2.87 0.89 -6.19; Al 2.86 1.75 6.02; Al -2.86 1.75 6.02; Ni 1.43 -0.05 6.97; Ni -1.43 -0.05 6.97; Ni 1.43 -0.94 -7.06; Ni -1.44 -0.94 -7.06; Ni 1.43 -3.68 -6.10; Ni -1.44 -3.68 -6.10; Ni 4.29 2.68 -5.22; Ni 4.30 3.52 5.02; Al 0.00 3.57 -7.04; Ni 4.29 -2.80 6.01; Al 0.00 -1.88 7.82; Al 0.00 4.44 6.87; Ni 4.29 -0.04 6.97; Ni 4.29 -0.93 -7.06; Ni 4.29 -3.68 -6.10; Ni 1.43 1.79 -8.04; Ni -1.44 1.79 -8.04; Ni 1.43 2.65 7.82; Ni -1.43 2.65 7.82; Al 2.86 3.57 -7.04; Al -2.87 3.57 -7.04; Al 0.00 -2.76 -7.93; Al 2.86 -1.88 7.82; Al -2.87 -1.88 7.82; Al 2.86 4.44 6.87; Al -2.86 4.44 6.87; Al 0.00 0.87 8.77; Al 0.00 -0.04 -8.87; Al 2.86 -2.76 -7.93; Al -2.87 -2.76 -7.93; Al 2.86 0.87 8.77; Al -2.87 0.87 8.77; Ni 4.29 1.79 -8.05; Ni 4.29 2.65 7.81; Al 2.86 -0.04 -8.87; Al -2.87 -0.04 -8.87; Ni 1.43 -3.70 8.67; Ni -1.43 -3.70 8.67; Ni 1.43 -0.96 9.63; Ni -1.43 -0.96 9.63; Ni 1.43 4.44 -8.81; Ni -1.44 4.44 -8.81; Ni 1.43 -1.82 -9.78; Ni -1.44 -1.82 -9.78; Al 0.00 3.55 9.62; Al 0.00 2.67 -9.93; Ni 4.29 -3.71 8.67; Ni 4.29 -0.96 9.63; Al 2.86 3.55 9.62; Al -2.87 3.55 9.62; Al 2.86 2.67 -9.93; Al -2.87 2.67 -9.93; Ni 1.43 0.81 -10.61; Ni -1.44 0.81 -10.61; Ni 4.29 4.44 -8.81; Ni 4.29 -1.82 -9.78; Ni 1.43 1.78 10.62; Ni -1.44 1.78 10.62; Al 0.00 -2.78 10.50; Al 0.00 -3.68 -10.51; Al 2.86 -2.78 10.50; Al -2.87 -2.78 10.50; Al 0.00 -0.05 11.44; Ni 4.29 0.81 -10.61; Al 2.86 -3.68 -10.51; Al -2.87 -3.68 -10.51; Ni 4.29 1.78 10.62; Al 2.86 -0.05 11.44; Al -2.87 -0.05 11.44; Al 0.00 -0.99 -11.79; Al 2.86 -0.99 -11.79; Al -2.87 -0.99 -11.79; Ni 1.43 4.43 11.39; Ni -1.44 4.43 11.39; Ni 1.43 3.68 -11.79; Ni -1.44 3.68 -11.79; Ni 1.43 -1.82 12.35; Ni -1.44 -1.82 12.35; Al 0.00 2.67 12.51; Ni 4.29 4.43 11.39; Ni 1.43 0.81 -12.96; Ni -1.44 0.81 -12.96; Ni 4.29 3.68 -11.79; Al 2.86 2.67 12.51; Al -2.87 2.67 12.51; Ni 4.29 -1.82 12.35; Al 0.00 -3.68 -13.06; Ni 4.29 0.81 -12.96; Al 2.86 -3.68 -13.06; Al -2.87 -3.68 -13.06"}, "run_times": ["relaxations with the learned potential PET-MAD, which propose the guest's sites, 3 runs (128 to 168 atoms): 37 to 130 s each on 16 vCPUs (AMD EPYC).", "r²SCAN relaxation, 8 runs (128 to 168 atoms): 86 to 288 s each on 8 vCPUs (AMD EPYC).", "r²SCAN single point, with a search for lower electronic states, in the DFT code, 4 runs (128 to 168 atoms): 30 to 106 s each on one H200.", "r²SCAN single point, with a search for lower electronic states, in the DFT code, 5 runs (128 to 168 atoms): 253 to 799 s each on 16 vCPUs (AMD EPYC).", "PBEsol stresses of the perfect crystal, for its lattice, in the DFT code (2 atoms): 5 s on 16 vCPUs (AMD EPYC).", "PBEsol single point, with a search for lower electronic states, in the DFT code (128 atoms): 19 s on one H100.", "PBEsol single point, with a search for lower electronic states, in the DFT code (128 atoms): 56 s on 16 vCPUs (AMD EPYC).", "RPBE stresses of the perfect crystal, for its lattice, in the DFT code (2 atoms): 7 s on 16 vCPUs (AMD EPYC).", "RPBE single point, with a search for lower electronic states, in the DFT code, 5 runs (128 to 168 atoms): 21 to 38 s each on one H200.", "RPBE single point, with a search for lower electronic states, in the DFT code (128 atoms): 88 s on 16 vCPUs (AMD EPYC).", "PBEsol single point, with a search for lower electronic states, in the DFT code, 4 runs (168 atoms): 26 to 35 s each on one H200.", "r²SCAN relaxation, 5 runs (168 atoms): 22 to 34 s each on one H200.", "r²SCAN relaxation (168 atoms): 29 s on one H100.", "r²SCAN single point, with a search for lower electronic states, in the DFT code (168 atoms): 107 s on one H100."]}